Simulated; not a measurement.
{"formula": "SnO2", "space_group": "P4_2/mnm", "property": "the band gap in LAK, TASK, mTASK or HLE17, semilocal stand-ins for a hybrid", "method": {"name": "a meta-GGA made for gaps, starting from the crystal as relaxed in r²SCAN", "program": "VASP 6.6.1", "settings": {"functional": "TASK"}, "run_in": "TASK", "in_general": "Each meta-GGA is self-consistent on the ground state's structure and magnetic order, without spin–orbit coupling. In our tests against measured gaps, mean errors for s–p semiconductors and wide-gap insulators were: TASK +0.1 and −0.5 eV, mTASK +0.4 and +0.5, LAK −0.2 and −2.4, HLE17 −0.3 and −1.7, and r²SCAN −0.6 and −2.5. All were low for oxides with empty d shells, and TASK averaged −0.7 in oxides and fluorides. VASP gives the levels, and our own scripts find the band edges. Any check in GPAW calls Libxc through a wrapper of our own for LAK and HLE17, and makes some of its PAW files afresh."}, "values": {"band_gap_in_TASK_in_eV": 2.66, "excess_of_the_least_direct_gap_over_the_band_gap_in_TASK_in_eV": 0}, "structure": {"cell": {"a": 4.76, "c": 3.201}, "sites": [["Sn", "2a", 0, 0, 0], ["O", "4f", 0.3059, 0.3059, 0]], "relaxed_in": "r²SCAN", "starting_structure": "a measured one from the Crystallography Open Database"}, "notes_on_the_results": {"notes": ["Band gap in TASK, by VASP, on the structure that r²SCAN gave: 2.66 eV, direct, at Γ.", "Band gap in r²SCAN itself, by our DFT code in the ground state: 1.77 eV, direct, at Γ."]}, "run_times": {"this_calculation": ["VASP, TASK ground state and band-edge search (6 atoms, 175 k-points): 38 s on 16 vCPUs (AMD EPYC)."]}}